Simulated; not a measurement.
{"series": "Core levels after adsorption of compounds of Mo on bare amorphous InGaZnO₄", "what_changes": "the ligands", "about": "These values are gathered from the members' own records, and the series may have further members that aren't given here. A pair of members is compared in the methods that have both. The methods disagree on it if two put it in opposite orders, each by more than any stated margin, and it's otherwise too close to tell if one is within that margin. Signs are counted likewise. A percentage is null where the mean size is within the margin. Agreement between methods doesn't show that they're right.", "quantities": [{"quantity": "Mo 3d5/2 binding energy from the clean face's vacuum level, in eV", "methods_and_checks": ["Plane-wave PAW DFT in VASP 6.6.1, as the difference of total energies with and without a core hole, corrected on a surface for the hole's periodic images. Each functional takes the same structure, which r²SCAN+rVV10 in our DFT code relaxed, mostly from a learned potential's proposal. Each element's binding energies are tied to one measured line, so the functionals' agreement on their size shows little, and it's their changes between members that test them. The runs have a frozen core, and on our test molecules r²SCAN's 2p shifts of Al, Si, P and S were on average 6 to 7% larger than all-electron PySCF's, by up to 0.6 eV, and some metals' were off by as large a share or more. A small shift whose initial- and final-state parts nearly cancel can be off by a larger one. A member with unlike atoms of an element gives the sort that its note names. Unless the quantity names an element, that atom can be of another element from one member to the next, as the one that binds comes first. Outside metals each face has its own zero, its vacuum level, so a change of binding energy between faces includes that of their potentials, and spectra wouldn't show it as it stands. Members can differ in their site and coverage, and their own records have the known errors."], "members": [{"member": "MoO2Cl2", "note": "3d5/2 of Mo in MoO2Cl2, bonded to 2 O and 2 Cl, and to 2 O of the surface; its own record has a doubt; its sort is unchecked against measurements. Its energy was slow to settle, probably as electrons drifted into a level that the hole pulls down, so every functional's value may include some or all of that transfer.", "HSE06": 239.57, "PBEsol": 238.1}, {"member": "MoF6", "note": "3d5/2 of Mo in MoF6, bonded to 6 F, and to O of the surface; its own record has a doubt; its sort is unchecked against measurements. Its energy was slow to settle, probably as electrons drifted into a level that the hole pulls down, so every functional's value may include some or all of that transfer.", "r²SCAN": 240.3, "HSE06": 241.58, "PBEsol": 239.75}, {"member": "Mo(CO)6", "note": "", "r²SCAN": 234.69, "HSE06": 234.86, "PBEsol": 234.49}]}, {"quantity": "shift of the named atom's line from the free molecule's, in eV", "methods_and_checks": ["Plane-wave PAW DFT in VASP 6.6.1, as the difference of total energies with and without a core hole, corrected on a surface for the hole's periodic images. Each functional takes the same structure, which r²SCAN+rVV10 in our DFT code relaxed, mostly from a learned potential's proposal. Each element's binding energies are tied to one measured line, so the functionals' agreement on their size shows little, and it's their changes between members that test them. The runs have a frozen core, and on our test molecules r²SCAN's 2p shifts of Al, Si, P and S were on average 6 to 7% larger than all-electron PySCF's, by up to 0.6 eV, and some metals' were off by as large a share or more. A small shift whose initial- and final-state parts nearly cancel can be off by a larger one. A member with unlike atoms of an element gives the sort that its note names. Unless the quantity names an element, that atom can be of another element from one member to the next, as the one that binds comes first. Outside metals each face has its own zero, its vacuum level, so a change of binding energy between faces includes that of their potentials, and spectra wouldn't show it as it stands. Members can differ in their site and coverage, and their own records have the known errors."], "members": [{"member": "MoO2Cl2", "note": "3d5/2 of Mo in MoO2Cl2, bonded to 2 O and 2 Cl, and to 2 O of the surface; counted from free MoO2Cl2's Mo bonded to 2 O and 2 Cl; its own record has a doubt; its sort is unchecked against measurements. Its energy was slow to settle, probably as electrons drifted into a level that the hole pulls down, so every functional's value may include some or all of that transfer.", "HSE06": -0.7, "PBEsol": -1.04}, {"member": "MoF6", "note": "3d5/2 of Mo in MoF6, bonded to 6 F, and to O of the surface; counted from free MoF6's Mo bonded to 6 F; its own record has a doubt; its sort is unchecked against measurements. Its energy was slow to settle, probably as electrons drifted into a level that the hole pulls down, so every functional's value may include some or all of that transfer.", "r²SCAN": -3.38, "HSE06": -3.25, "PBEsol": -3.16}, {"member": "Mo(CO)6", "note": "", "r²SCAN": -0.15, "HSE06": 0.01, "PBEsol": -0.31}]}, {"quantity": "O 1s binding energy from the clean face's vacuum level, in eV", "methods_and_checks": ["Plane-wave PAW DFT in VASP 6.6.1, as the difference of total energies with and without a core hole, corrected on a surface for the hole's periodic images. Each functional takes the same structure, which r²SCAN+rVV10 in our DFT code relaxed, mostly from a learned potential's proposal. Each element's binding energies are tied to one measured line, so the functionals' agreement on their size shows little, and it's their changes between members that test them. The runs have a frozen core, and on our test molecules r²SCAN's 2p shifts of Al, Si, P and S were on average 6 to 7% larger than all-electron PySCF's, by up to 0.6 eV, and some metals' were off by as large a share or more. A small shift whose initial- and final-state parts nearly cancel can be off by a larger one. A member with unlike atoms of an element gives the sort that its note names. Unless the quantity names an element, that atom can be of another element from one member to the next, as the one that binds comes first. Outside metals each face has its own zero, its vacuum level, so a change of binding energy between faces includes that of their potentials, and spectra wouldn't show it as it stands. Members can differ in their site and coverage, and their own records have the known errors."], "members": [{"member": "MoO2Cl2", "note": "1s of O in MoO2Cl2, bonded to Mo, and to Ga of the surface; its own record has a doubt; its sort is unchecked against measurements. Its energy was slow to settle, probably as electrons drifted into a level that the hole pulls down, so every functional's value may include some or all of that transfer.", "HSE06": 537.3, "PBEsol": 537.17}, {"member": "Mo(CO)6", "note": "", "r²SCAN": 537.71, "HSE06": 537.69, "PBEsol": 537.69}]}, {"quantity": "shift from the substrate's own line, of a surface atom that the species has changed, in eV", "methods_and_checks": ["Plane-wave PAW DFT in VASP 6.6.1, as the difference of total energies with and without a core hole, corrected on a surface for the hole's periodic images. Each functional takes the same structure, which r²SCAN+rVV10 in our DFT code relaxed, mostly from a learned potential's proposal. Each element's binding energies are tied to one measured line, so the functionals' agreement on their size shows little, and it's their changes between members that test them. The runs have a frozen core, and on our test molecules r²SCAN's 2p shifts of Al, Si, P and S were on average 6 to 7% larger than all-electron PySCF's, by up to 0.6 eV, and some metals' were off by as large a share or more. A small shift whose initial- and final-state parts nearly cancel can be off by a larger one. A member with unlike atoms of an element gives the sort that its note names. Unless the quantity names an element, that atom can be of another element from one member to the next, as the one that binds comes first. Outside metals each face has its own zero, its vacuum level, so a change of binding energy between faces includes that of their potentials, and spectra wouldn't show it as it stands. Members can differ in their site and coverage, and their own records have the known errors."], "members": [{"member": "MoO2Cl2", "note": "2p3/2 of surface Zn bonded to 3 O, and to Cl of the species; its own record has a doubt; its sort is unchecked against measurements", "r²SCAN": 0.63, "HSE06": 0.65, "PBEsol": 0.6}, {"member": "MoF6", "note": "2p3/2 of surface Zn bonded to 3 O, and to F of the species; its own record has a doubt; its sort is unchecked against measurements", "r²SCAN": 0.43, "HSE06": 0.45, "PBEsol": 0.39}, {"member": "Mo(CO)6", "note": "2p3/2 of surface Zn bonded to 3 O, and to O of the species; its sort is unchecked against measurements", "r²SCAN": 0.3, "HSE06": 0.3, "PBEsol": 0.31}], "agreement": {"margin": 0.1, "all methods": {"on_each_member's_sign": {"agree": 3, "disagree": 0}, "on_each_pair's_order": {"agree": 2, "disagree": 0, "too_close_to_tell": 1}}, "HSE06 against r²SCAN": {"on_each_member's_sign": {"agree": 3, "disagree": 0}, "on_each_pair's_order": {"agree": 3, "disagree": 0}, "mean_difference": 0.0133, "mean_absolute_difference_as_percent_of_the_mean_size": 2.9, "mean_absolute_difference_in_changes_between_members_as_percent_of_their_mean_size": 6.1}, "PBEsol against r²SCAN": {"on_each_member's_sign": {"agree": 3, "disagree": 0}, "on_each_pair's_order": {"agree": 2, "disagree": 0, "too_close_to_tell": 1}, "mean_difference": -0.02, "mean_absolute_difference_as_percent_of_the_mean_size": 5.9, "mean_absolute_difference_in_changes_between_members_as_percent_of_their_mean_size": 15.2}}}]}